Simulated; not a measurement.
{"formula": "La8AgZn2", "space_group": "C2/m", "property": "Bader charges", "method": {"name": "r²SCAN, with Bader's analysis of the density", "program": "our DFT code", "known_error": "In our tests on over 100 crystals, our DFT code's and VASP's mean charges of an element differed by 0.01 e in the median, and by about 0.3 e at most, in perchlorates, where our DFT code's match a calculation with all the electrons."}, "notes": ["Sites are numbered by element in the order of the structure's list, and are given only where an element's atoms differ by 0.05 e or more.", "A Bader charge is not an oxidation state: in a salt it's usually smaller, and in an alloy it also counts how the atoms share the space.", "Our own script averages the atoms' charges, and gives any maximum of the density on a bond between two like atoms of a non-metal or metalloid to those atoms.", "Electrons between the atoms, as in an electride, count as an atom's unless the density has a maximum there."], "values": {"mean_charges_e": {"La": 0.62, "Ag": -1.72, "Zn": -1.61}, "charges_of_unlike_sites_e": {"La1": 0.36, "La2": 0.74, "La3": 0.7, "La4": 0.66}, "mean_basin_volumes_Å3": {"La": 31.1, "Ag": 34.8, "Zn": 31.3}}, "structure": {"cell": {"a": 18.869, "b": 5.348, "c": 7.016, "beta": 102}, "sites": [["La", "4i", 0.0897, 0, 0.4521], ["La", "4i", 0.1645, 0, 0.9555], ["La", "4i", 0.3016, 0, 0.6891], ["La", "4i", 0.4708, 0, 0.2313], ["Ag", "2a", 0, 0, 0], ["Zn", "4i", 0.3071, 0, 0.2616]], "relaxed_in": "r²SCAN", "starting_structure": "a calculated one from the Alexandria database"}, "ground_state": {"method": "r²SCAN", "program": "our DFT code", "energy_above_hull_meV_per_atom": 19, "magnetic_order": "none"}, "run_times": {"this_property": ["Our DFT code, r²SCAN single point with Bader charges (11 atoms, 280 k-points): 21 s on 16 vCPUs (AMD EPYC)."]}}